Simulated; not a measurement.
{"formula": "Sr5OS4", "space_group": "I4", "property": "Seebeck coefficient against doping and temperature", "of": {"carriers": "holes"}, "method": {"name": "Boltzmann equation at a constant relaxation time, on HSE06's bands with spin–orbit coupling, as our own script fitted them to its levels and r²SCAN's", "program": "The DFT code and BoltzTraP2 26.3.1", "known_error": "In our only tests with gaps over 1 eV in r²SCAN, on three oxides and TiCoSb, whose gaps reach 2.2 eV, it fell short of all 14 measured coefficients, typically by a third."}, "notes": ["BoltzTraP2 interpolated the bands from 246 k-points that symmetry leaves distinct, and misses further points near the edges by about 1 meV.", "Each mass is that of one parabolic band with as many holes and the same conductivity or Seebeck coefficient.", "The values without an axis are for grains of all orientations side by side.", "While one sign of carrier conducts, the coefficient depends on how the relaxation time changes with energy, and not on its length. The second set of values has scattering in proportion to the density of states, which in doped crystals missed measurements by more, nearly always falling short, and sometimes had the wrong sign.", "Doping only moves the Fermi level in the static crystal's bands, which is crude at 10²¹ per cm³. Phonon drag and polarons are left out, and whether the crystal can be so doped or so heated isn't calculated.", "The remaining notes are on the crystal's structure and ground state.", "The gap in r²SCAN+rVV10 is typically 20 to 30% too narrow, by our tests."], "values": {"net_doping_per_cm3": [1e+18, 1e+19, 1e+20, 1e+21], "seebeck_coefficient_microvolt_per_K": {"300 K": [542, 348, 179, 76], "600 K": [675, 478, 288, 134], "900 K": [745, 547, 352, 175]}, "seebeck_coefficient_with_scattering_by_density_of_states_microvolt_per_K": {"300 K": [445, 253, 99, 26], "600 K": [570, 373, 189, 60], "900 K": [644, 446, 254, 95]}, "seebeck_coefficient_by_axis_microvolt_per_K": {"a": {"300 K": [537, 343, 174, 65], "600 K": [662, 465, 275, 121], "900 K": [730, 532, 337, 161]}, "c": {"300 K": [571, 376, 202, 107], "600 K": [724, 526, 335, 169], "900 K": [790, 592, 395, 207]}}, "conductivity_over_relaxation_time_1e18_per_ohm_m_s": {"300 K": [0.027, 0.26, 2.5, 21], "600 K": [0.023, 0.23, 2.2, 20], "900 K": [0.02, 0.2, 2.0, 18]}, "conductivity_over_relaxation_time_by_axis_1e18_per_ohm_m_s": {"a": {"300 K": [0.034, 0.33, 3.1, 24], "600 K": [0.027, 0.27, 2.6, 22], "900 K": [0.022, 0.22, 2.2, 19]}, "c": {"300 K": [0.012, 0.12, 1.2, 16], "600 K": [0.014, 0.14, 1.5, 17], "900 K": [0.016, 0.16, 1.6, 17]}}, "fermi_level_below_the_valence_band_top_eV": {"300 K": [-0.09, -0.03, 0.05, 0.19], "600 K": [-0.26, -0.14, -0.01, 0.16], "900 K": [-0.45, -0.27, -0.09, 0.12]}, "conductivity_mass_in_electron_masses": {"300 K": [1.1, 1.1, 1.1, 1.3], "600 K": [1.2, 1.2, 1.3, 1.4], "900 K": [1.4, 1.4, 1.4, 1.6]}, "seebeck_mass_in_electron_masses": {"300 K": [1.5, 1.5, 1.7, 2.6], "600 K": [2.0, 2.1, 2.1, 2.6], "900 K": [2.3, 2.3, 2.4, 2.6]}, "highest_power_factor_over_relaxation_time_1e10_W_per_m_K2_s": {"300 K": 12, "600 K": 36, "900 K": 55}, "doping_at_that_power_factor_per_cm3": {"300 K": 1e+21, "600 K": 1e+21, "900 K": 1e+21}, "seebeck_coefficient_at_that_power_factor_microvolt_per_K": {"300 K": 76, "600 K": 134, "900 K": 175}, "with_a_coefficient_of_at_least_100_microvolt_per_K": {"highest_power_factor_over_relaxation_time_1e10_W_per_m_K2_s": {"300 K": 10}, "doping_at_that_power_factor_per_cm3": {"300 K": 4e+20}, "seebeck_coefficient_at_that_power_factor_microvolt_per_K": {"300 K": 101}}, "gap_of_these_bands_eV": 3.61}, "structure": {"cell": {"a": 9.22, "c": 5.959}, "sites": [["Sr", "2a", 0, 0, 0], ["Sr", "8c", 0.0906, 0.2784, 0.4559], ["O", "2a", 0, 0, 0.415], ["S", "8c", 0.0955, 0.2992, 0.9536]], "relaxed_in": "r²SCAN+rVV10", "starting_structure": "a calculated one from the Alexandria database"}, "ground_state": {"method": "r²SCAN+rVV10", "program": "dft", "energy_above_hull_meV_per_atom": 81, "magnetic_order": "none"}, "notes_on_the_results": {"notes": ["The bands are r²SCAN's, corrected by a fit to HSE06's own levels at 37 k-points. Near the edges the fit misses a point that is left out of it by about 4 meV, on average.", "The bands have a gap of 3.61 eV, against a gap of 3.03 eV in r²SCAN with spin–orbit coupling.", "Within 0.3 eV of their top, the valence bands have maxima at Γ (one valley), at Γ (one valley, 0.04 eV lower) and at Γ (one valley, 0.17 eV lower).", "The highest power factor is sought among the dopings of 10¹⁷ to 10²¹ per cm³ that give the coefficient the carriers' own sign, and leave the Fermi level within 0.5 eV of the gap. At 300, 600 and 900 K it is still rising at one of those limits. At 300 K its coefficient is under 100 μV/K in size, so the carriers' own conduction of heat would leave a poor thermoelectric."]}, "run_times": {"this_property": ["r²SCAN single point, 2 runs (10 atoms): 9 s (45 k-points) and 12 s (160 k-points) on 4 vCPUs (AMD EPYC).", "r²SCAN single point with band energies, 3 runs (10 atoms, 45 k-points): from 9 s (bands at 13 k-points) to 15 s (bands at 42 k-points) on 4 vCPUs (AMD EPYC), summing to 37 s.", "r²SCAN+SOC single point with band energies, 4 runs (10 atoms, 45 k-points): from 11 s (bands at 6 k-points) to 49 s (bands at 140 k-points) on 16 vCPUs, summing to 94 s.", "Gaussian-process model of a hybrid's correction to the bands, 3 runs: 1 to 2 s each on 4 vCPUs (AMD EPYC), summing to 4 s.", "HSE06+SOC single point with band energies, 2 runs (10 atoms, 3×3×3 k-mesh, light settings): 77 s (bands at 18 k-points) and 2.7 min (bands at 13 k-points) on 16 vCPUs.", "BoltzTraP2, band interpolation and Boltzmann transport (10 atoms, 30 bands, 246 irreducible k-points): 4 s on 4 vCPUs (AMD EPYC).", "BoltzTraP2, band interpolation and search for valleys (10 atoms, 30 bands, 246 irreducible k-points): 2 s on 4 vCPUs (AMD EPYC).", "Together these used 93 vCPU-minutes."]}}